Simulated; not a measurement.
{"formula": "Ca5Al2P6", "space_group": "Pbam", "property": "point defect", "of": {"defect": "O on P's site", "site": ["P", "4h", 0.1594, 0.1008, 0.5]}, "method": {"name": "r²SCAN supercell at one k-point, searched from several starting structures in PBEsol, corrected for its size, and set against HSE06's band edges", "program": "VASP 6.6.1, with our DFT code for the band edges and the permittivity, and pydefect 0.10.1 for the correction"}, "notes": ["Charges from +1 to −1 were calculated, in a supercell of 78 atoms whose images lie 11.1 Å apart. There, at one mean-value k-point, away from Γ, VASP relaxed twelve defect structures with PBEsol, and then, with r²SCAN, the best at each charge that the defect held. A relaxation stops, often at its first step in the second functional, once it is predicted to gain under 4 meV more in the first or 8 meV in the second, and that gain is counted. One that runs out of steps may have up to 50 meV left. The size correction (after Kumagai and Oba) uses a static permittivity of 14.8 to 16.6 by axis. Of three sites it is on the one that is lowest at a charge of +1, by 0.18 and 1.27 eV in PBEsol. Its other charges were started only there, and on another site its levels may differ.", "O₂ is taken as no richer than at 1000 K and 1 bar, and all else is at 0 K.", "Only the nearest neighbours are listed, so longer bonds may be left out."], "caution": "Some of these results are doubtful; see the notes after them.", "values": {"host_band_gap_eV": 1.19, "stable_charges": null, "transition_levels": [{"charges": "+1/0", "above_valence_band_eV": null, "below_conduction_band_eV": null}, {"charges": "0/-1", "above_valence_band_eV": null, "below_conduction_band_eV": null}], "formation_energy_with_fermi_level_at_valence_band_top_eV": {"+1": 1.21, "0": null, "-1": 2.89}, "formation_energy_with_fermi_level_in_mid_gap_eV": null, "growth_for_these_energies": {"favours_the_defect": "most", "chemical_potentials_from_elements_at_0_K_eV": {"O": -4.7, "P": -0.57}, "in_equilibrium_with": ["the phases into which the crystal would decompose, in its place", "solid CaP from the Materials Project", "solid Ca₃Al₂P₄ from the Materials Project", "solid CaAl₂O₄ from the Materials Project", "solid Ca₃AlP₃ (structure by analogy)"]}, "unpaired_electrons": {"+1": 0, "0": 1, "-1": 0}}, "structure": {"cell": {"a": 11.111, "b": 12.765, "c": 4.026}, "sites": [["Ca", "2a", 0, 0, 0], ["Ca", "4g", 0.0891, 0.2536, 0], ["Ca", "4g", 0.1782, 0.5101, 0], ["Al", "4h", 0.1707, 0.7115, 0.5], ["P", "4g", 0.1592, 0.8134, 0], ["P", "4h", 0.0139, 0.4121, 0.5], ["P", "4h", 0.1594, 0.1008, 0.5]], "relaxed_in": "r²SCAN", "starting_structure": "a calculated one from the Alexandria database"}, "ground_state": {"method": "r²SCAN", "program": "our DFT code", "energy_above_hull_meV_per_atom": 12, "magnetic_order": "none"}, "notes_on_the_results": {"notes": ["Aligned by the mean electrostatic potential, HSE06's valence-band top lies 0.26 eV below r²SCAN's, and its conduction-band bottom 0.13 eV above r²SCAN's, whose gap is 0.81 eV with the supercell's settings. Unless it is said below, a deep level stays put while those edges move, so its depth changes by that edge's shift.", "At a charge of +1, it has 1 Al at 1.78 Å, where P had 1 Al at 2.36 Å, and lies 0.7 Å off the site. At a charge of −1, it has 1 Al at 1.77 Å, where P had 1 Al at 2.36 Å, and lies 0.8 Å off the site. At a charge of 0 the defect has the localised electron. It is shared by two P that were already bonded, and hold 28% and 26% of its orbital. Their bond lengthens from 2.25 to 2.62 Å. The first P's bond to Al, of 2.58 Å, shortens by 0.15 Å, and its 6 bonds to Ca, of 2.96 to 3.12 Å, change by between −0.11 and +0.04 Å.", "These energies put the crystal 12 meV per atom above its competing phases of other formulas, which is within the functional's error, so it is taken as level with them, which narrows the chemical potentials' range or fixes them.", "The following capture's numbers are only for information, and aren't settled, since the energy of one of its two charges isn't. At a charge of 0 the defect can capture a hole from the valence-band top, which frees 0.80 eV. The atoms then move, by 2.4 amu^½ Å in mass-weighted distance, and give 0.63 eV to phonons, so the emission peaks at 0.17 eV. Of that relaxation, 0.07 eV is the correction for the cell's size, mostly for the ions' polarisation beyond it. The motion and its forces are only those within the cell. By the forces that set off that motion, the phonons' mean energy is 31 meV, and so the Huang–Rhys factor is 20. That makes the band 0.33 eV wide at half its height in the cold, and 0.45 eV at 300 K. The two states' parabolas cross 0.01 eV up, which is the classical barrier to capture without light. Any error in HSE06's gap passes into these energies.", "At a charge of 0 the electron is loosely trapped. In our tests such ones came out up to 1.1 eV deeper than in HSE06, so that charge's energy and levels aren't settled. That charge may be the lowest in mid-gap, so the energy there isn't settled.", "These numbers aren't settled, and are only for information. The charges that came out stable are +1, 0 and −1. With the Fermi level at the valence-band top, the formation energy came out at 2.01 eV at a charge of 0. A localised carrier's energy is from an orbital of the distorted cell without it, and moves with its band edge from r²SCAN to HSE06. Counted from the valence-band top, the runs put the level (+1/0) at 0.80 eV and the level (0/−1) at 0.88 eV. In mid-gap the formation energy came out at 1.81 eV.", "The remaining notes are on the crystal's structure and ground state.", "At its size, the gap in r²SCAN is typically 20 to 40% too narrow, by our tests, and can be under half the real one."], "on_the_method": {"known_error": "Twenty donors' levels were 0.15 eV from measured ones on average, but the seven deeper than 0.1 eV were 0.4 off and the worst 1.4; formation energies were 0.5 eV off for Schottky and Frenkel pairs, nearly all in halides, and a like calculation of neutral oxygen vacancies was 0.8 eV off."}}, "run_times": {"this_property": ["Our DFT code, r²SCAN single point (26 atoms, 20 k-points): 8 s on 4 vCPUs (AMD EPYC).", "Our DFT code, HSE06 single point with band energies (26 atoms, 32 k-points, bands at 2 k-points): 3.2 min on 32 vCPUs (AMD EPYC).", "Our DFT code, r²SCAN single point with band energies (26 atoms, 63 k-points, bands at 4 k-points): 7 s on 16 vCPUs (AMD EPYC).", "Our DFT code, r²SCAN DFPT Γ-point phonons, permittivity and Born charges with their ground state (26 atoms, 48 k-points, 144-point k-mesh for the density and further k-points of its own for the field's response): 5.3 min on 16 vCPUs (AMD EPYC).", "pydefect, finite-size charge corrections, 19 runs: 2 to 3 s each on 4 vCPUs, summing to 46 s.", "Its runs, timed or not, include those on the perfect crystal, and any on an element, but not those behind its hull of competing phases."]}}